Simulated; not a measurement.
{"formula": "C15H16INO", "space_group": "P-1", "property": "relaxed structure and formation energy", "method": {"name": "r²SCAN+rVV10", "program": "dft", "known_error": "On molecular and organic crystals with hydrogen in our tests, none with a Hubbard U, it put 14 formation energies 0.1 eV per atom below their measured enthalpies, and made volumes 5% too small, on average. Its competing phases and elements may have used any of our builds. Put on one zero, their energies agreed within 0.13 meV per atom in nine of ten, but about one magnetic run in fifty ended in another state."}, "notes": ["The values with spin–orbit coupling rest on a further run, with no atom moved. All the others leave it out.", "The hull is built from a list of measured and predicted phases of these elements, in the same method. Most of those were relaxed by a learned potential and then loosely by DFT, which in a few left the potential's cell as it was.", "The formation energy leaves out zero-point energy, which matters with so much hydrogen.", "The cohesive energy is relative to free atoms, and not to free molecules.", "An organic compound can lie far above the hull and still keep, since its bonds change only over high barriers.", "The groups are judged by their atoms' distances, and leave out bonds to metals.", "A label such as C1 counts that element's sites, in the structure's order.", "The formation energy is relative to graphite, H₂ molecules, O₂ molecules, N₂ molecules and solid I₂.", "Our list of phases has no other structure of this formula, so none was compared.", "With spin–orbit coupling a gap in r²SCAN+rVV10 is usually too narrow, so it needn't be nearer the real one than the gap without."], "caution": "Some of these results are doubtful; see the notes after them.", "structure": {"cell": {"a": 7.239, "b": 8.272, "c": 11.809, "alpha": 89.82, "beta": 92.27, "gamma": 103.95}, "sites": [["C", "2i", -0.0126, 0.2373, 0.2226], ["C", "2i", 0.154, 0.6359, 0.6197], ["C", "2i", 0.1647, 0.7598, 0.7031], ["C", "2i", 0.1581, 0.3501, 0.223], ["C", "2i", 0.2094, 0.1229, 0.4914], ["C", "2i", 0.3043, 0.6393, 0.5513], ["C", "2i", 0.2975, 0.2142, 0.0696], ["C", "2i", 0.3338, 0.8857, 0.7136], ["C", "2i", 0.3116, 0.337, 0.1533], ["C", "2i", 0.3627, 0.5595, 0.8901], ["C", "2i", 0.3732, 0.6803, 0.9711], ["C", "2i", 0.4526, 0.2056, 0.0081], ["C", "2i", 0.4731, 0.7652, 0.5647], ["C", "2i", 0.4878, 0.8895, 0.6468], ["C", "2i", 0.4918, 0.414, 0.7481], ["H", "2i", 0.0399, 0.8687, 0.8349], ["H", "2i", 0.0284, 0.5339, 0.6101], ["H", "2i", 0.1195, 0.1533, 0.5559], ["H", "2i", 0.1455, 0.1286, 0.4066], ["H", "2i", 0.1828, 0.4553, 0.2804], ["H", "2i", 0.1625, 0.1261, 0.0537], ["H", "2i", 0.2329, 0.4653, 0.8695], ["H", "2i", 0.2309, -0.0019, 0.5058], ["H", "2i", 0.2486, 0.6843, 0.0181], ["H", "2i", 0.2975, 0.542, 0.489], ["H", "2i", 0.3433, 0.9838, 0.776], ["H", "2i", 0.3461, 0.339, 0.7506], ["H", "2i", 0.3832, 0.0128, 0.3401], ["H", "2i", 0.4067, 0.6615, 0.2312], ["H", "2i", 0.4392, 0.1105, 0.9433], ["H", "2i", 0.4843, 0.5356, 0.3366], ["O", "2i", 0.3865, 0.2456, 0.5042], ["N", "2i", 0.4845, 0.4493, 0.1694], ["I", "2i", 0.064, 0.8004, 0.2072]], "relaxed_in": "r²SCAN+rVV10", "before_relaxation": {"source": "a measured one from the Crystallography Open Database", "space_group": "P-1", "cell": {"a": 7.176, "b": 8.69, "c": 12.155, "alpha": 92.64, "beta": 92.11, "gamma": 103.78}, "sites": [["C", "2i", 0.0039, 0.2469, 0.2278], ["C", "2i", 0.1536, 0.6264, 0.6246], ["C", "2i", 0.155, 0.7503, 0.7027], ["C", "2i", 0.1614, 0.3618, 0.221], ["C", "2i", 0.2175, 0.1305, 0.4887], ["C", "2i", 0.3062, 0.6296, 0.5607], ["C", "2i", 0.3104, 0.2264, 0.074], ["C", "2i", 0.3189, 0.8743, 0.7121], ["C", "2i", 0.3201, 0.3487, 0.1544], ["C", "2i", 0.3555, 0.548, 0.8878], ["C", "2i", 0.3624, 0.6673, 0.9651], ["C", "2i", 0.4679, 0.2191, 0.0157], ["C", "2i", 0.4687, 0.7554, 0.5718], ["C", "2i", 0.4754, 0.8779, 0.6488], ["C", "2i", 0.4896, 0.4044, 0.7487], ["H", "2i", 0.0055, 0.8449, 0.8167], ["H", "2i", 0.047, 0.5408, 0.6163], ["H", "2i", 0.1292, 0.1541, 0.5406], ["H", "2i", 0.159, 0.12, 0.4155], ["H", "2i", 0.1703, 0.4568, 0.2617], ["H", "2i", 0.1961, 0.1497, 0.06], ["H", "2i", 0.2418, 0.4704, 0.8742], ["H", "2i", 0.2499, 0.033, 0.5057], ["H", "2i", 0.2549, 0.6722, 0.0043], ["H", "2i", 0.3019, 0.5465, 0.5088], ["H", "2i", 0.3233, 0.9583, 0.7632], ["H", "2i", 0.3617, 0.3383, 0.7491], ["H", "2i", 0.4162, 0.0382, 0.342], ["H", "2i", 0.4195, 0.6563, 0.2324], ["H", "2i", 0.4603, 0.1367, 0.9628], ["H", "2i", 0.4872, 0.5567, 0.3234], ["O", "2i", 0.3874, 0.2559, 0.4949], ["N", "2i", 0.4893, 0.46, 0.1698], ["I", "2i", 0.0696, 0.8102, 0.1964]]}}, "values": {"formation_energy_eV_per_atom": -0.086, "energy_above_hull_meV_per_atom": 191, "cohesive_energy_eV_per_atom": 4.85, "band_gap_eV": 1.85, "gap_is_direct": false, "least_direct_gap_eV": 1.88, "density_g_per_cm3": 1.71, "volume_Å3_per_atom": 10.08, "magnetic_order": "none", "formation_energy_with_spin_orbit_eV_per_atom": -0.085, "band_gap_with_spin_orbit_eV": 1.67, "least_direct_gap_with_spin_orbit_eV": 1.7, "covalent_groups_of_non_metals_per_formula_unit": {"C15H16NO": 1}, "dimensions_of_bonding": 0, "is_polar": false, "nearest_neighbours_Å": {"C–H": 1.08, "C–N": 1.35, "C–O": 1.35, "C–C": 1.36, "H–I": 2.8}, "neighbours": {"C1, C2, C4, C6, C7, C8, C11, C12 and C14": "1 H at 1.08 to 1.09 Å and 2 C at 1.36 to 1.44 Å (C–C–C 118 to 125°)", "C3": "3 C (1 at 1.40, 1 at 1.41 and 1 at 1.44 Å)", "C5": "3 H at 1.09 Å and 1 O at 1.43 Å", "C9": "1 N at 1.37 Å and 2 C at 1.40 and 1.43 Å", "C10": "1 H at 1.09 Å, 1 N at 1.35 Å and 1 C at 1.37 Å (N–C–C 122°)", "C13": "1 O at 1.35 Å and 2 C at 1.40 Å", "C15": "3 H at 1.09 Å and 1 N at 1.47 Å", "H1, H2, H3, H4, H5, H6, H7, H8, H9, H10, H11, H12, H13, H14, H15 and H16": "1 C at 1.08 to 1.09 Å", "O": "2 C at 1.35 and 1.43 Å (118° apart)", "N": "3 C (1 at 1.35, 1 at 1.37 and 1 at 1.47 Å)", "I": "1 H at 2.80 Å"}, "lowest_mixture_of_other_formulas": [{"formula": "CH4", "space_group": "I-43m", "share_of_atoms": 0.368, "formation_energy_eV_per_atom": -0.258, "structure_is_from": "the Materials Project"}, {"formula": "C", "share_of_atoms": 0.368}, {"formula": "NH4I", "space_group": "P4/nmm", "share_of_atoms": 0.176, "formation_energy_eV_per_atom": -0.499, "structure_is_from": "the Materials Project"}, {"formula": "H2O", "space_group": "R-3", "share_of_atoms": 0.088, "formation_energy_eV_per_atom": -1.067, "structure_is_from": "the Materials Project"}], "energy_above_that_mixture_meV_per_atom": 191}, "measured": ["Measured at 298 K: a = 7.176 Å, b = 8.690 Å, c = 12.155 Å, α = 92.64°, β = 92.11° and γ = 103.78° (Senthil et al., Acta Crystallographica E, 2013; COD 2238868). The relaxed volume is 6.6% smaller. In the measured cell, the relaxed fractional coordinates put every atom but H within 0.17 Å of its measured place, and every H within 0.35 Å. A measured place of H is often rough, above all where it was found with X-rays, which hardly see H and put it too near the atom that it is bonded to."], "notes_on_the_results": {"notes": ["DFT reaches this structure both by itself and after a learned potential has taken the relaxation's first steps. No distortion of lower symmetry was looked for, except any that an order of spins or orbitals brings, so the crystal may be unstable against one.", "Its volume ends 7% smaller than in the measured structure from which it began. The calculation leaves out thermal and zero-point expansion.", "The strongest bonds, judged by their lengths, form separate C₁₅H₁₆ON groups and single I atoms, and the shortest contact between those is H–H at 2.25 Å. That joins two of one kind of part, and not parts of different kinds. Between atoms other than H it is C–O at 3.19 Å.", "No moments survive from a start with parallel spins.", "The band gap is indirect, from the zone-boundary point k = (0.5, 0, 0) to Γ. The least direct gap lies at the zone-boundary point k = (0, 0, 0.5). Here k is in the reciprocal axes of the conventional cell.", "In our tests on crystals of molecules, so narrow a gap in r²SCAN+rVV10 was typically 25 to 40% narrower than HSE06's, which may itself be too narrow."]}, "run_times": {"relaxation_and_ground_state": ["The learned potential PET-MAD, first guess at the structure, which DFT may not use (68 atoms): 44 s on 4 vCPUs (Intel Xeon).", "r²SCAN+rVV10 single point, 3 runs (68 atoms): from 9 s (12 k-points) to 20 s (18 k-points, spin-polarised) on 16 vCPUs (AMD EPYC), summing to 47 s.", "r²SCAN+rVV10 relaxation, 5 runs (68 atoms): from 10 s (12 k-points, 2 steps) to 54 s (18 k-points, 14 steps) on 16 vCPUs (AMD EPYC), summing to 2.2 min.", "r²SCAN+rVV10 single point with band energies, 3 runs (68 atoms, 18 k-points): from 12 s (bands at 15 k-points) to 22 s (bands at 65 k-points) on 16 vCPUs (AMD EPYC), summing to 52 s.", "r²SCAN+rVV10+SOC single point with band energies, 2 runs (68 atoms, 12 k-points): 22 s (bands at 9 k-points) and 47 s (with a search for the band edges over many further k-points) on 16 vCPUs (AMD EPYC).", "Together these used 83 vCPU-minutes."]}}